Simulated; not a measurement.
{"series": "A metal's adatom takes a ligand from the terrace and desorbs (the metal and its face: Mo on Mo(110); the element that it takes: Cl; its other ligands, which are O atoms: 1; the atoms of that element on the cell's terrace: 1)", "what_changes": "the atoms of that element that it already has", "about": "These values are gathered from the members' own records, and the series may have further members that aren't given here. A pair of members is compared in the methods that have both. The methods disagree on it if two put it in opposite orders, each by more than any stated margin, and it's otherwise too close to tell if one is within that margin. Signs are counted likewise. A percentage is null where the mean size is within the margin. Agreement between methods doesn't show that they're right.", "quantities": [{"quantity": "the reaction energy of the ligand's uptake, to the lowest adsorbed product found, in eV", "methods_and_checks": ["Plane-wave PAW DFT on slabs in the DFT code, with no zero-point terms. A learned potential proposed the structures, r²SCAN+rVV10 converged them, and any other method is a single point on those. This sort of step hasn't been checked against measurements. In a related check of 14 measured bonds of H, O, Cl and I atoms to metals, r²SCAN+rVV10 overbound by a mean 12% (28% in the four with a halogen), where RPBE erred by 5%. RPBE has no dispersion term, so can put a state that dispersion binds, as it does a large adsorbed molecule, far too high. The methods' agreement is therefore also counted without it."], "members": [{"member": "1", "note": "Its own record lists a doubt. One of its adsorbed product's ligands still sits in a hollow of the terrace.", "r²SCAN+rVV10": 0.71, "rev-vdW-DF2": 0.71, "RPBE": 0.69}, {"member": "2", "note": "Its own record lists a doubt. One of its adsorbed product's ligands still sits in a hollow of the terrace.", "r²SCAN+rVV10": 0.43, "rev-vdW-DF2": 0.41, "RPBE": 0.5}, {"member": "3", "note": "It counts from a form of the surface 0.12 eV below the prepared one. One of its adsorbed product's ligands still sits in a hollow of the terrace.", "r²SCAN+rVV10": 1.17, "rev-vdW-DF2": 1.1, "RPBE": 0.91}], "agreement": {"margin": 0.03, "all methods but RPBE": {"on_each_member's_sign": {"agree": 3, "disagree": 0}, "on_each_pair's_order": {"agree": 3, "disagree": 0}}, "all methods": {"on_each_member's_sign": {"agree": 3, "disagree": 0}, "on_each_pair's_order": {"agree": 3, "disagree": 0}}, "rev-vdW-DF2 against r²SCAN+rVV10": {"on_each_member's_sign": {"agree": 3, "disagree": 0}, "on_each_pair's_order": {"agree": 3, "disagree": 0}, "mean_difference": -0.03, "mean_absolute_difference_as_percent_of_the_mean_size": 3.9, "mean_absolute_difference_in_changes_between_members_as_percent_of_their_mean_size": 9.5}, "RPBE against r²SCAN+rVV10": {"on_each_member's_sign": {"agree": 3, "disagree": 0}, "on_each_pair's_order": {"agree": 3, "disagree": 0}, "mean_difference": -0.07, "mean_absolute_difference_as_percent_of_the_mean_size": 15.2, "mean_absolute_difference_in_changes_between_members_as_percent_of_their_mean_size": 44.6}}}, {"quantity": "the desorption energy of the lowest adsorbed product found, in eV", "methods_and_checks": ["Plane-wave PAW DFT on slabs in the DFT code, with no zero-point terms. A learned potential proposed the structures, r²SCAN+rVV10 converged them, and any other method is a single point on those. This sort of step hasn't been checked against measurements. In a related check of 14 measured bonds of H, O, Cl and I atoms to metals, r²SCAN+rVV10 overbound by a mean 12% (28% in the four with a halogen), where RPBE erred by 5%. RPBE has no dispersion term, so can put a state that dispersion binds, as it does a large adsorbed molecule, far too high. The methods' agreement is therefore also counted without it."], "members": [{"member": "1", "note": "Its own record lists a doubt. One of its adsorbed product's ligands still sits in a hollow of the terrace.", "r²SCAN+rVV10": 5.32, "rev-vdW-DF2": 5.08, "RPBE": 3.26}, {"member": "2", "note": "Its own record lists a doubt. One of its adsorbed product's ligands still sits in a hollow of the terrace.", "r²SCAN+rVV10": 5.82, "rev-vdW-DF2": 5.36, "RPBE": 3.16}, {"member": "3", "note": "One of its adsorbed product's ligands still sits in a hollow of the terrace.", "r²SCAN+rVV10": 6.79, "rev-vdW-DF2": 6.07, "RPBE": 3.87}], "agreement": {"margin": 0.03, "all methods but RPBE": {"on_each_member's_sign": {"agree": 3, "disagree": 0}, "on_each_pair's_order": {"agree": 3, "disagree": 0}}, "all methods": {"on_each_member's_sign": {"agree": 3, "disagree": 0}, "on_each_pair's_order": {"agree": 2, "disagree": 1}}, "rev-vdW-DF2 against r²SCAN+rVV10": {"on_each_member's_sign": {"agree": 3, "disagree": 0}, "on_each_pair's_order": {"agree": 3, "disagree": 0}, "mean_difference": -0.473, "mean_absolute_difference_as_percent_of_the_mean_size": 7.9, "mean_absolute_difference_in_changes_between_members_as_percent_of_their_mean_size": 32.7}, "RPBE against r²SCAN+rVV10": {"on_each_member's_sign": {"agree": 3, "disagree": 0}, "on_each_pair's_order": {"agree": 2, "disagree": 1}, "mean_difference": -2.55, "mean_absolute_difference_as_percent_of_the_mean_size": 42.6, "mean_absolute_difference_in_changes_between_members_as_percent_of_their_mean_size": 58.5}}}, {"quantity": "the reaction energy, to the product in the gas, in eV", "methods_and_checks": ["Plane-wave PAW DFT on slabs in the DFT code, with no zero-point terms. A learned potential proposed the structures, r²SCAN+rVV10 converged them, and any other method is a single point on those. This sort of step hasn't been checked against measurements. In a related check of 14 measured bonds of H, O, Cl and I atoms to metals, r²SCAN+rVV10 overbound by a mean 12% (28% in the four with a halogen), where RPBE erred by 5%. RPBE has no dispersion term, so can put a state that dispersion binds, as it does a large adsorbed molecule, far too high. The methods' agreement is therefore also counted without it."], "members": [{"member": "1", "note": "Its own record lists a doubt. One of its adsorbed product's ligands still sits in a hollow of the terrace.", "r²SCAN+rVV10": 6.03, "rev-vdW-DF2": 5.79, "RPBE": 3.95}, {"member": "2", "note": "Its own record lists a doubt. One of its adsorbed product's ligands still sits in a hollow of the terrace.", "r²SCAN+rVV10": 6.25, "rev-vdW-DF2": 5.77, "RPBE": 3.66}, {"member": "3", "note": "It counts from a form of the surface 0.12 eV below the prepared one. One of its adsorbed product's ligands still sits in a hollow of the terrace.", "r²SCAN+rVV10": 7.96, "rev-vdW-DF2": 7.18, "RPBE": 4.78}], "agreement": {"margin": 0.03, "all methods but RPBE": {"on_each_member's_sign": {"agree": 3, "disagree": 0}, "on_each_pair's_order": {"agree": 2, "disagree": 0, "too_close_to_tell": 1}}, "all methods": {"on_each_member's_sign": {"agree": 3, "disagree": 0}, "on_each_pair's_order": {"agree": 2, "disagree": 1}}, "rev-vdW-DF2 against r²SCAN+rVV10": {"on_each_member's_sign": {"agree": 3, "disagree": 0}, "on_each_pair's_order": {"agree": 2, "disagree": 0, "too_close_to_tell": 1}, "mean_difference": -0.5, "mean_absolute_difference_as_percent_of_the_mean_size": 7.4, "mean_absolute_difference_in_changes_between_members_as_percent_of_their_mean_size": 28.0}, "RPBE against r²SCAN+rVV10": {"on_each_member's_sign": {"agree": 3, "disagree": 0}, "on_each_pair's_order": {"agree": 2, "disagree": 1}, "mean_difference": -2.62, "mean_absolute_difference_as_percent_of_the_mean_size": 38.8, "mean_absolute_difference_in_changes_between_members_as_percent_of_their_mean_size": 57.0}}}]}